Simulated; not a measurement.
{"formula": "BiGa2AlSe6", "space_group": "C2/c", "property": "relaxed structure and formation energy", "method": {"name": "r²SCAN+rVV10", "program": "dft", "known_error": "On layered crystals in our tests, it missed measured formation enthalpies by 0.08 eV per atom and volumes by 1.9% on average. Its competing phases and elements may have used any of our builds. Put on one zero, their energies agreed within 0.13 meV per atom in nine of ten, but about one magnetic run in fifty ended in another state."}, "notes": ["A learned potential took the relaxation's first steps, and DFT finished it. No distortion of lower symmetry was looked for, except any that an order of spins or orbitals brings, so the crystal may be unstable against one.", "The values with spin–orbit coupling rest on a further run, with no atom moved. All the others leave it out. In our tests on four compounds of Pb, formation energies lay 0.12 eV per atom below measured enthalpies on average without the coupling, and 0.03 below with it.", "The hull is built from a list of measured and predicted phases of these elements, in the same method. Most of those were relaxed by a learned potential and then loosely by DFT, which in a few left the potential's cell as it was.", "Without spin–orbit coupling, which lowers free atoms of Tl, Pb, Bi and Po, the cohesive energy is too high.", "A label such as Se1 counts that element's sites, in the structure's order.", "Our list of phases has no other structure of this formula, so none was compared.", "Without spin–orbit coupling, the gap in r²SCAN+rVV10 of a compound of Pb, Bi or Po can be far wider than the real one, as it is in PbTe and Bi₂Te₃.", "With spin–orbit coupling a gap in r²SCAN+rVV10 is usually too narrow, so it needn't be nearer the real one than the gap without."], "caution": "Some of these results are doubtful; see the notes after them.", "values": {"formation_energy_eV_per_atom": -0.641, "energy_above_hull_meV_per_atom": 65, "cohesive_energy_eV_per_atom": 3.5, "band_gap_eV": 1.72, "gap_is_direct": false, "least_direct_gap_eV": 1.86, "density_g_per_cm3": 4.95, "volume_Å3_per_atom": 28.49, "magnetic_order": "none", "formation_energy_with_spin_orbit_eV_per_atom": -0.612, "band_gap_with_spin_orbit_eV": 1.48, "least_direct_gap_with_spin_orbit_eV": 1.57, "dimensions_of_bonding": 2, "is_polar": false, "nearest_neighbours_Å": {"Ga–Se": 2.33, "Al–Se": 2.4, "Bi–Se": 2.8}, "neighbours": {"Bi": "6 Se (2 at 2.80, 2 at 2.91 and 2 at 3.28 Å)", "Ga": "4 Se at 2.33 to 2.49 Å [GaSe₄ tetrahedron, angles 101 to 125°]", "Al": "4 Se (2 at 2.40 and 2 at 2.41 Å) [AlSe₄, with angles of 93, 106, 114 and 135°]", "Se1": "3 Ga (1 at 2.44, 1 at 2.48 and 1 at 2.49 Å)", "Se2": "1 Ga at 2.33 Å, 1 Al at 2.40 Å (Ga–Se–Al 109°) and 1 Bi at 3.28 Å", "Se3": "1 Al at 2.41 Å and 2 Bi at 2.80 and 2.91 Å"}, "shortest_distances_of_other_pairs_Å": {"Ga–Ga": 3.09, "Bi–Al": 3.48, "Ga–Al": 3.86}, "lowest_mixture_of_other_formulas": [{"formula": "Ga2Se3", "space_group": "Cc", "share_of_atoms": 0.5, "formation_energy_eV_per_atom": -0.694, "structure_is_from": "the Materials Project"}, {"formula": "Bi2Se3", "space_group": "R-3m", "share_of_atoms": 0.25, "formation_energy_eV_per_atom": -0.439, "structure_is_from": "the Materials Project"}, {"formula": "Al2Se3", "space_group": "Pnma", "share_of_atoms": 0.25, "formation_energy_eV_per_atom": -0.996, "structure_is_by_analogy": true}], "energy_above_that_mixture_meV_per_atom": 65}, "structure": {"cell": {"a": 13.702, "b": 13.031, "c": 6.936, "beta": 113.03}, "sites": [["Bi", "4e", 0, 0.0886, 0.25], ["Ga", "8f", 0.0728, 0.4115, 0.1234], ["Al", "4e", 0, 0.8216, 0.25], ["Se", "8f", 0.1229, 0.4275, 0.5077], ["Se", "8f", 0.1279, 0.2489, 0.0686], ["Se", "8f", 0.128, 0.0672, 0.6964]], "relaxed_in": "r²SCAN+rVV10", "before_relaxation": {"source": "a calculated one from the Alexandria database", "space_group": "C2/c", "cell": {"a": 14.864, "b": 13.352, "c": 7.019, "beta": 110.49}, "sites": [["Bi", "4e", 0, 0.0856, 0.25], ["Ga", "8f", 0.0633, 0.4099, 0.1092], ["Al", "4e", 0, 0.8239, 0.25], ["Se", "8f", 0.1144, 0.4322, 0.4902], ["Se", "8f", 0.1152, 0.2486, 0.0538], ["Se", "8f", 0.1175, 0.0667, 0.6863]]}}, "notes_on_the_results": {"notes": ["Through its 6 Se, Bi shares edges with 2 Bi and 3 Al, and corners with 2 Ga. Through its 4 Se, Ga shares edges with 2 Ga, and corners with 1 Bi, 2 Ga (Ga–Se–Ga 115°) and 1 Al. Through its 4 Se, Al shares edges with 3 Bi, and corners with 2 Ga.", "The strongest bonds, judged by their lengths, form layers, and the shortest contact between those is Se–Se at 3.70 Å.", "The formation energy is relative to rhombohedral Bi, α-Ga, fcc Al and trigonal Se.", "The Al₂Se₃ in the mixture lies 5 meV per atom below a measured form, which is in space group Cc (COD 2310488).", "No moments survive from a start with parallel spins.", "The band gap is indirect, from a point near k = (0.8, 0, −0.13) to Γ. The least direct gap lies at a point near k = (0.47, 0, −0.06). Here k is in the reciprocal axes of the conventional cell.", "Its band edges weren't searched for again with spin–orbit coupling, so its gap with that may be too wide."]}, "run_times": {"relaxation_and_ground_state": ["The learned potential PET-MAD, first guess at the structure, which DFT may not use (20 atoms): 15 s on 4 vCPUs (AMD EPYC).", "r²SCAN+rVV10 single point (20 atoms, 18 k-points, spin-polarised): 12 s on 16 vCPUs (AMD EPYC).", "r²SCAN+rVV10 single point (20 atoms, 12 k-points): 15 s on 4 vCPUs (AMD EPYC).", "r²SCAN+rVV10 relaxation, 2 runs (20 atoms): 18 s (75 k-points, 2 steps) and 23 s (18 k-points, 9 steps) on 16 vCPUs (AMD EPYC).", "r²SCAN+rVV10 single point with band energies, 3 runs (20 atoms, 18 k-points): from 17 s (bands at 51 k-points) to 23 s (bands at 54 k-points) on 16 vCPUs (AMD EPYC), summing to 62 s.", "r²SCAN+rVV10+SOC single point with band energies (20 atoms, 12 k-points, bands at 12 k-points): 27 s on 16 vCPUs (AMD EPYC).", "Together these used 40 vCPU-minutes."]}}